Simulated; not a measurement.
{"formula": "ScTiMo2C3", "space_group": "Cm", "property": "Bader charges", "method": {"name": "r²SCAN, with Bader's analysis of the density", "program": "our DFT code", "known_error": "In our tests on over 100 crystals, our DFT code's and VASP's mean charges of an element differed by 0.01 e in the median, and by about 0.3 e at most, in perchlorates, where our DFT code's match a calculation with all the electrons."}, "notes": ["Sites are numbered by element in the order of the structure's list, and are given only where an element's atoms differ by 0.05 e or more.", "A Bader charge is not an oxidation state: in a salt it's usually smaller, and in an alloy it also counts how the atoms share the space.", "Our own script averages the atoms' charges, and gives any maximum of the density on a bond between two like atoms of a non-metal or metalloid to those atoms.", "Electrons between the atoms, as in an electride, count as an atom's unless the density has a maximum there."], "values": {"mean_charges_e": {"Sc": 1.64, "Ti": 1.64, "Mo": 0.93, "C": -1.71}, "charges_of_unlike_sites_e": {"Mo1": 0.97, "Mo2": 0.89, "C1": -1.69, "C2": -1.78, "C3": -1.67}, "mean_basin_volumes_Å3": {"Sc": 9.5, "Ti": 9.2, "Mo": 15.3, "C": 12.0}}, "structure": {"cell": {"a": 11.131, "b": 3.173, "c": 5.341, "beta": 115.27}, "sites": [["Sc", "2a", 0, 0, 0], ["Ti", "2a", 0.2514, 0, 0.5958], ["Mo", "2a", 0.4825, 0, 0.4576], ["Mo", "2a", 0.7576, 0, 0.1252], ["C", "2a", 0.3493, 0, 0.0271], ["C", "2a", 0.628, 0, 0.3187], ["C", "2a", 0.8862, 0, 0.5492]], "relaxed_in": "r²SCAN", "starting_structure": "a calculated one from the Open Quantum Materials Database"}, "ground_state": {"method": "r²SCAN", "program": "our DFT code", "energy_above_hull_meV_per_atom": 117, "magnetic_order": "none"}, "run_times": {"this_property": ["Our DFT code, r²SCAN single point with Bader charges (7 atoms, 1,125 k-points): 17 s on 16 vCPUs (Intel Xeon)."]}}